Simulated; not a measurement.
{"formula": "La6CoIrPt2", "space_group": "R3", "property": "optical response and colour of a metal", "method": {"name": "r²SCAN", "program": "dft", "known_error": "In our tests on 21 metals, its reflectance near 633 nm missed the measured one by 4 percentage points in the median, but by 19 to 28 in copper, TiN and AuAl₂, and in an earlier test by 38 in VN."}, "notes": ["The spectrum is that of independent particles, without local fields or spin–orbit coupling. The free electrons' damping isn't calculated, but taken as 0.1 eV. The transitions between bands are smeared by 0.1 eV, and their lifetimes, which would smooth peaks and dips, are left out.", "A reflectance is a flat surface's at normal incidence, and the colour is that of its mirror reflection in daylight. They and ε are means over polarisations. The film is free-standing and has that mean ε, and the sunlight is AM1.5G. The sphere is far smaller than the wavelength, and a value for a range is a mean over photon energy.", "r²SCAN misplaces the f levels of La, so the transitions from or to them are unreliable.", "The lowest plasmon is taken as the first energy at which ε₁ rises through zero with an ε₂ under 2, or under 5 if that zero is sharp. The strongest peak of energy loss can lie far higher. Over 8 eV ε₁ often grazes zero, so the plasmon can be many eV wide, and another zero could have counted. Its energy hasn't been tested against measurement.", "The remaining notes are on the crystal's structure and ground state.", "r²SCAN puts the magnetic metals Cr, Fe and Co too low in energy beside many of their compounds, so one that has been made can seem unstable, most of all where that element is among its competing phases."], "values": {"unscreened_plasma_energy_of_free_electrons_eV": 1.95, "least_unscreened_plasma_energy_over_polarisations_eV": 1.88, "polarisation_of_plasmon_and_onset": "none, as they are those of the mean ε", "lowest_plasmon_eV": 10.9, "interband_onset_eV": null, "reflectance_percent": {"450 nm": 41, "550 nm": 53, "633 nm": 55, "650 nm": 55}, "permittivity_at_633_nm": {"ε1": -2.7, "ε2": 18}, "interband_ε2": {"0.5 eV": 75, "0.75 eV": 46, "1 eV": 35, "1.25 eV": 26, "1.5 eV": 21, "2 eV": 18, "3 eV": 9.8, "5 eV": 7.3}, "plasmonic_quality_−ε1/ε2_at_633_nm": 0.14, "colour_CIELAB": {"L*": 77, "a*": -2, "b*": 11, "C*": 11}, "sunlight_absorbed_by_an_opaque_piece_percent": 45, "daylight_through_a_10_nm_film_percent": 30, "width_of_hyperbolic_range_eV": 0.0, "absorption_of_a_small_sphere_in_water_um2_per_um3": {"400 to 700 nm": 20, "700 to 1350 nm": 5.9}, "mean_interband_ε2_from_800_to_2500_nm": 38}, "structure": {"cell": {"a": 7.273, "c": 19.973}, "sites": [["La", "9b", -0.0015, 0.357, 0], ["La", "9b", 0.0296, 0.6842, 0.8349], ["Co", "3a", 0, 0, 0.2583], ["Ir", "3a", 0, 0, 0.7569], ["Pt", "3a", 0, 0, 0.0722], ["Pt", "3a", 0, 0, 0.5736]], "relaxed_in": "r²SCAN", "starting_structure": "a calculated one from the Alexandria database"}, "ground_state": {"method": "r²SCAN", "program": "dft", "energy_above_hull_meV_per_atom": 100, "magnetic_order": "none"}, "notes_on_the_results": {"notes": ["The free electrons' plasma energy is 1.95 eV (1.9 across c and 2.1 along c). The mean ε₁ first rises through zero at 0.18 eV, but with an ε₂ of 171 that is too damped to count as a plasmon. The lowest zero that is sharp, or has little loss, is the plasmon at 10.90 eV.", "The mean ε₂ of the transitions between bands is already over 1 at 0.3 eV, the lowest energy that is looked at, so no onset is given. A clear window, in which it stays under 1 just above the plasmon, is looked for only where the plasmon lies under 5 eV.", "At 633 nm, depending on the polarisation, it reflects 52% across c and 60% along c, a contrast of 8 points.", "The absorption of a small sphere of it in water has no strong, clear peak between 0.5 and 5 eV, but rises to 72 μm² per μm³ by 5 eV. The sphere's plasmon needs ε₁ near −3.5 and a small ε₂.", "From 2.61 eV to 3.13 eV, ε₁ is negative for one polarisation and positive for another, and that is the widest of several such stretches. But to count as hyperbolic it has to be larger in size than ε₂ in both, and no such range is 0.05 eV wide. Within that stretch it comes nearest at 2.77 eV, where ε is 1.3 + 9.3i across c and −1.4 + 10i along c."]}, "run_times": {"this_property": ["r²SCAN single point with independent-particle optics (10 atoms, 6×6×6 k-mesh, 245 bands, k·p interpolation between the k-points): 5.9 min on 4 vCPUs (AMD EPYC)."]}}